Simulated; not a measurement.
{"formula": "Ca2Nb3O8", "space_group": "C2/m", "property": "dielectric response", "method": {"name": "PBEsol+U (U = 3.5 eV on Nb) perturbation theory, at 0 K, in its magnetic order and averaged over that order's domains", "program": "dft", "known_error": "In our tests of PBEsol on magnetic insulators, nearly all with a U, the electronic permittivity was typically 17% above the measured one (17 crystals, whose mean errors ran from 5 to 40%), and the static one typically 15% off, mostly too high, and at worst by about 43% (19, many measured at room temperature), but no tested crystal had a moment on a 4d or 5d metal."}, "notes": ["The indices and the reflectance, at normal incidence, hold well below the gap and above the vibrations, and the polarisability is by Clausius and Mossotti's relation. A single permittivity is a mean over directions, and the single index and the reflectance follow from the mean electronic permittivity. The principal indices are listed lowest first, and the birefringence is their spread.", "Tensors have x along a and y in the plane of a and b, and a Born tensor is that of the atom at its site's listed position, with a row for each direction of the field. An element's sites are numbered in the structure's order.", "The listed frequencies are harmonic, at Γ and transverse, with each degenerate set given once. Stability away from Γ wasn't calculated.", "The remaining notes are on the crystal's structure and ground state.", "r²SCAN can choose the wrong magnetic order, or give one to a crystal that really has none."], "caution": "Some of these results are doubtful; see the notes after them.", "values": {"static_permittivity": 19.0, "electronic_permittivity": 5.31, "ionic_permittivity": 13.7, "refractive_index": 2.3, "principal_refractive_indices": [1.947, 2.337, 2.583], "birefringence": 0.636, "reflectance_below_the_gap": 0.156, "electronic_polarisability_Å3_per_formula_unit": 24.3, "static_permittivity_tensor": [[11.2, 0, -2.3], [0, 13.6, 0], [-2.3, 0, 32.3]], "electronic_permittivity_tensor": [[4.01, 0, -0.56], [0, 6.67, 0], [-0.56, 0, 5.24]], "born_charges_e": [{"site": "Ca", "mean": 2.67, "tensor": [[3.33, 0, 0.32], [0, 2.09, 0], [0.49, 0, 2.59]]}, {"site": "Nb1", "mean": 4.67, "tensor": [[4.12, 0, -1.5], [0, 4.64, 0], [-2.52, 0, 5.24]]}, {"site": "Nb2", "mean": 3.68, "tensor": [[2.45, 0, -0.42], [0, 3.39, 0], [-0.3, 0, 5.21]]}, {"site": "O1", "mean": -2.65, "tensor": [[-1.51, 0, 0.19], [0, -3.1, 0], [-0.02, 0, -3.35]]}, {"site": "O2", "mean": -1.19, "tensor": [[-2.28, 0, 0.53], [0, 0.02, 0], [0.48, 0, -1.31]]}, {"site": "O3", "mean": -2.42, "tensor": [[-2.02, -0.55, 0.07], [-0.71, -2.36, 0.82], [0.31, 0.52, -2.88]]}], "infrared_active_frequencies_cm-1": [99, 140, 150, 194, 226, 263, 277, 280, 301, 356, 372, 393, 425, 451, 496, 532, 558, 690], "permittivity_that_each_adds": [6.01, 0.26, 0.03, 0.02, 0.6, 1.6, 0.32, 0.55, 0.15, 1.19, 0.04, 0.27, 1.21, 0.26, 0.88, 0.08, 0.03, 0.21], "other_optical_frequencies_cm-1": [117, 172, 196, 199, 223, 258, 258, 279, 357, 366, 383, 420, 449, 504, 523, 565, 644, 700], "highest_polar_longitudinal_frequency_cm-1": 763}, "structure": {"cell": {"a": 11.697, "b": 6.112, "c": 5.213, "beta": 111.8}, "sites": [["Ca", "4i", 0.268, 0, 0.8267], ["Nb", "2a", 0, 0, 0], ["Nb", "4h", 0, 0.2837, 0.5], ["O", "4i", 0.0976, 0, 0.4156], ["O", "4i", 0.3826, 0, 0.5625], ["O", "8j", 0.1077, 0.2241, 0.8982]], "relaxed_in": "r²SCAN", "starting_structure": "a calculated one from the Open Quantum Materials Database"}, "ground_state": {"method": "r²SCAN", "program": "dft", "energy_above_hull_meV_per_atom": 103, "magnetic_order": "antiferromagnetic"}, "notes_on_the_results": {"notes": ["In r²SCAN the gap is under 0.3 eV, so the crystal was relaxed again in PBEsol+U, with a U of 3.5 eV on Nb. These results are for that crystal, and the structure that is given is the one from which it began. The new cell is 0.2% smaller, and its gap on the k-mesh is 1.10 eV.", "The least direct gap is only 1.22 eV in PBEsol+U, whose gaps are usually too narrow, so the electronic permittivity and the figures that follow from it may be too large. In our tests r²SCAN's ε∞ was 7% above measurement in GaAs, but 29% in Cu₂O, whose band edge has d states.", "Of the 13.7 that the ions add to the mean permittivity, 6.01 comes from the vibration at 99 cm⁻¹ (kinetic energy 64% O, 23% Nb and 13% Ca), 1.60 from that at 263 cm⁻¹ (45% O, 41% Ca and 14% Nb) and 1.21 from that at 425 cm⁻¹ (88% O and 11% Nb). The polar vibrations' mean frequency, weighted by what each adds and taken over inverse squares, is 140 cm⁻¹.", "The lowest optical vibration's kinetic energy is 64% O, 23% Nb and 13% Ca, and the highest one's 99% O.", "With so narrow a gap the electronic permittivity can be far off.", "The structure's symmetry forbids piezoelectricity.", "The remaining notes are on the crystal's structure and ground state.", "Without a U, the gap in r²SCAN of a compound with moments on an open d shell can be several times too narrow."]}, "run_times": {"this_property": ["PBEsol+U single point, 3 runs (26 atoms, spin-polarised): from 10 s (30 k-points) to 30 s (120 k-points) on 16 vCPUs (AMD EPYC), summing to 56 s.", "PBEsol+U search for the lowest filling of the orbitals (26 atoms, 8 k-points, spin-polarised, light settings): 2.5 min on 4 vCPUs (AMD EPYC).", "PBEsol+U relaxation (26 atoms, 30 k-points, spin-polarised, 7 steps): 24 s on 16 vCPUs (AMD EPYC).", "PBEsol+U single point with band energies, 3 runs (26 atoms, 120 k-points, spin-polarised): from 41 s (bands at 46 k-points) to 66 s (bands at 114 k-points) on 16 vCPUs (AMD EPYC), summing to 2.6 min.", "PBEsol+U DFPT Γ-point phonons, permittivity and Born charges with their ground state (26 atoms, 75 k-points, 144-point k-mesh for the field's response in a reduced basis, spin-polarised): 99 min on 16 vCPUs (AMD EPYC).", "Together these used 28 vCPU-hours."]}}